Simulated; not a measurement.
{"formula": "Cu2ICl3", "space_group": "Pm", "property": "relaxed structure and formation energy", "method": {"name": "r²SCAN+U+rVV10 (U = 3 eV on Cu)", "program": "dft", "known_error": "On oxides, oxysalts and halides of mono- and divalent Cu in our tests, each left out of the fit of its elements' energies, it missed measured formation enthalpies by 0.02 eV per atom on average. Its competing phases and elements may have used any of our builds. Put on one zero, their energies agreed within 0.13 meV per atom in nine of ten, but about one magnetic run in fifty ended in another state."}, "notes": ["The values with spin–orbit coupling rest on a further run, with no atom moved and the spins started along c. All the others leave it out.", "The hull is built from a list of measured and predicted phases of these elements, in the same method. Most of those were relaxed by a learned potential and then loosely by DFT, which in a few left the potential's cell as it was.", "The energies of the metals with a U, and of O₂, F₂ and Cl₂, each have a shift that is fitted to measured formation enthalpies.", "A label such as Cu1 counts that element's sites, in the structure's order.", "The formation energy is relative to Cu's fitted energy, solid I₂ and Cl₂'s fitted energy.", "Our list of phases has no other structure of this formula, so none was compared.", "A non-collinear magnetic order, of which none was calculated, may be lower.", "Its gap is called direct or indirect in the zone of the magnetic cell, which is 4 times as large as the crystal's primitive cell and folds its bands.", "In our tests on five chlorides and bromides, the gap in r²SCAN with a U was up to 1.5 eV too narrow.", "r²SCAN+U+rVV10 can choose the wrong magnetic order, or give one to a crystal that really has none."], "caution": "Some of these results are doubtful; see the notes after them.", "values": {"formation_energy_eV_per_atom": -0.594, "energy_above_hull_meV_per_atom": 36, "band_gap_eV": 0.32, "gap_is_direct": false, "least_direct_gap_eV": 0.34, "density_g_per_cm3": 4.15, "volume_Å3_per_atom": 24.04, "magnetic_order": "antiferromagnetic", "kind_of_order_is_decided_in_this_method": true, "net_moment_μB_per_formula_unit": 0.0, "formation_energy_with_spin_orbit_eV_per_atom": -0.593, "band_gap_with_spin_orbit_eV": 0.24, "dimensions_of_bonding": 2, "is_polar": true, "nearest_neighbours_Å": {"Cu–Cl": 2.29, "Cu–I": 2.59}, "neighbours": {"Cu1": "5 Cl (2 at 2.30, 2 at 2.31 and 1 at 2.91 Å) and 1 I at 3.21 Å [CuCl₅I octahedron, uneven bonds, angles 86 to 95°]", "Cu2": "4 Cl (2 at 2.29, 1 at 2.84 and 1 at 3.11 Å, the nearest two 95° apart) and 2 I at 2.59 Å [CuCl₄I₂ octahedron, uneven bonds, angles 82 to 95°]", "I": "3 Cu (2 at 2.59 and 1 at 3.21 Å, the nearest two 82° apart)", "Cl1": "3 Cu (2 at 2.29 and 1 at 2.91 Å, the nearest two 95° apart)", "Cl2": "3 Cu (2 at 2.31 and 1 at 2.84 Å, the nearest two 94° apart)", "Cl3": "3 Cu (2 at 2.30 and 1 at 3.11 Å, the nearest two 95° apart)"}, "shortest_distances_of_other_pairs_Å": {"Cu–Cu": 3.38}, "lowest_mixture_of_other_formulas": [{"formula": "CuCl2", "space_group": "C2/m", "share_of_atoms": 0.75, "formation_energy_eV_per_atom": -0.754, "structure_is_from": "the Materials Project"}, {"formula": "Cu4I5", "space_group": "I-4", "share_of_atoms": 0.188, "formation_energy_eV_per_atom": -0.343, "structure_is_from": "OQMD"}, {"formula": "I2", "share_of_atoms": 0.062}], "energy_above_that_mixture_meV_per_atom": 36}, "structure": {"cell": {"a": 7.129, "b": 3.379, "c": 6.968, "beta": 120.73}, "sites": [["Cu", "1a", 0, 0, 0], ["Cu", "1b", 0.4734, 0.5, 0.4725], ["I", "1a", 0.7442, 0, 0.4648], ["Cl", "1a", 0.2625, 0, 0.4849], ["Cl", "1b", 0.2191, 0.5, -0.002], ["Cl", "1b", 0.776, 0.5, -0.0118]], "relaxed_in": "r²SCAN+U+rVV10 (U = 3 eV on Cu)", "before_relaxation": {"source": "a calculated one from the Open Quantum Materials Database", "space_group": "Pm", "cell": {"a": 6.847, "b": 3.379, "c": 7.142, "beta": 116.84}, "sites": [["Cu", "1a", 0, 0, 0], ["Cu", "1b", 0.4783, 0.5, 0.4994], ["I", "1a", 0.7552, 0, 0.4859], ["Cl", "1a", 0.2614, 0, 0.5072], ["Cl", "1b", 0.2306, 0.5, 0.0036], ["Cl", "1b", 0.7721, 0.5, 0.0026]]}}, "notes_on_the_results": {"notes": ["DFT reaches this structure both by itself and after a learned potential has taken the relaxation's first steps. No distortion of lower symmetry was looked for, except any that an order of spins or orbitals brings, so the crystal may be unstable against one.", "Through its 1 I and 5 Cl, Cu1 shares edges with 6 Cu. Through its 2 I and 4 Cl, Cu2 shares edges with 6 Cu.", "The strongest bonds, judged by their lengths, form layers, and the shortest contact between those is I–Cl at 3.63 Å.", "In its magnetic order, a distortion shifts atoms by up to 0.03 Å, which is averaged out in the structure that is given. Before that averaging, half of Cu1 has 5 Cl (4 at 2.29 to 2.31 and 1 at 2.95 Å) and half has 5 Cl (4 at 2.29 to 2.31 and 1 at 2.86 Å); half of Cu2 has 4 Cl (2 at 2.28 to 2.31 and 2 at 2.83 to 3.12 Å) and half has 4 Cl (2 at 2.28 to 2.31 and 2 at 2.86 to 3.09 Å).", "Occupations of the d shells' natural orbitals, out of 1 for each spin, with U = 3 eV on Cu: Cu1, majority 1.00 × 3, 0.99 × 2 and minority 1.00 × 3, 0.99, 0.46; Cu2, majority 1.00 × 3, 0.99, 0.98 and minority 1.00 × 3, 0.99, 0.69.", "The electrons with a U may settle in several states, and this is the lowest that a search found in this cell.", "Spin–orbit coupling changes the gap by at most a third, and on average narrows the direct gaps by under a third of the least one, so the bands are taken not to be inverted by it. Its band edges weren't searched for again with spin–orbit coupling, so its gap with that may be too wide."]}, "run_times": {"relaxation_and_ground_state": ["The learned potential PET-MAD, first guess at the structure, which DFT may not use (6 atoms): 19 s on 4 vCPUs (AMD EPYC).", "r²SCAN+U+rVV10 single point, 11 runs (6 atoms): from 11 s (144 k-points, light settings) to 37 s (192 k-points, spin-polarised, light settings) on 4 vCPUs (Intel Xeon), summing to 4.9 min.", "r²SCAN+U+rVV10 single point, 16 runs (spin-polarised, light settings): from 10 s (24 atoms, 8 k-points) to 81 s (24 atoms, 48 k-points) on 16 vCPUs (Intel Xeon), summing to 6.3 min.", "r²SCAN+U+rVV10 search for the lowest filling of the orbitals, 3 runs (spin-polarised, light settings): from 32 s (6 atoms, 20 k-points) to 2.4 min (24 atoms, 6 k-points) on 4 vCPUs (Intel Xeon), summing to 4.6 min.", "r²SCAN+U+rVV10 relaxation, 8 runs (spin-polarised): from 19 s (6 atoms, 112 k-points, 5 steps) to 4.8 min (24 atoms, 192 k-points, 2 steps) on 16 vCPUs (Intel Xeon), summing to 13 min.", "r²SCAN+U+rVV10 single point with band energies, 5 runs (24 atoms, spin-polarised): from 29 s (24 k-points, bands at 15 k-points) to 8.4 min (192 k-points, bands at 156 k-points) on 16 vCPUs (Intel Xeon), summing to 20 min.", "r²SCAN+U+rVV10+SOC single point with band energies (24 atoms, 24 k-points, bands at 15 k-points): 3.2 min on 16 vCPUs (Intel Xeon).", "Together these used 12 vCPU-hours."]}}